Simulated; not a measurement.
{"formula": "Y3Mg3IrCuAl", "space_group": "P-6", "property": "orbital make-up of the electronic states", "method": {"name": "r²SCAN, with Löwdin's projections of the states", "program": "our DFT code", "known_error": "In our tests on 61 crystals, our DFT code and VASP agreed within 0.05 eV on a centre and 1 point on a share nine times in ten, but another choice of orbitals often changes a share by 10 to 60% of itself, and typically moves a centre by 0.1 eV, or by 0.3 for an early metal's d and 0.7 for a metal's p."}, "notes": ["Our DFT code projects the states on free atoms' orbitals, made orthogonal by Löwdin's method, and our own script averages over energy, so counts and shares are approximate.", "A shell's centre is the mean energy of the middle 80% of its filled states, over all its element's atoms, and its marks are the means around their 10% and 90% points. Its count includes its share of the bonds, so a formally empty shell has one too.", "Energies are from the Fermi level, and states are counted down to −12 eV, or −17 for Y 4d and Al 3p. A shell may have gaps between its marks, so its centre is a mean and needn't be a level. Weight in a distant band can pull a mark far out, and the centre too.", "Densities of states are of both spins, and are converged to about 5%, except beside narrow peaks and in dips. Those at the Fermi level are averaged over about 0.1 eV, so beside a steep edge they take in its tail.", "The rest of the states lies in shells that aren't named, such as most elements' outer s, or in no orbital, as between the atoms. Most metals' empty p shells aren't projected on, so their neighbours' counts and shares take in part of that weight.", "The d shell of Y is wide enough to take in part of the neighbours' states, so its weight in the filled states and at the Fermi level can be too high.", "These states are calculated without spin–orbit coupling, which would split Ir 5d."], "structure": {"cell": {"a": 7.741, "c": 3.821}, "sites": [["Y", "3j", 0.3035, 0.064, 0], ["Mg", "3k", 0.0862, 0.6604, 0.5], ["Ir", "1b", 0, 0, 0.5], ["Cu", "1c", "1/3", "2/3", 0], ["Al", "1f", "2/3", "1/3", 0.5]], "relaxed_in": "r²SCAN", "starting_structure": "a calculated one from the Open Quantum Materials Database"}, "values": {"filled_shells": {"Y 4d": {"electrons_per_atom": 2.3, "centre_eV": -1.9, "lower_mark_eV": -4.1, "upper_mark_eV": -0.2}, "Ir 5d": {"electrons_per_atom": 8.2, "centre_eV": -2.54, "lower_mark_eV": -3.3, "upper_mark_eV": -1.5}, "Cu 3d": {"electrons_per_atom": 9.8, "centre_eV": -3.11, "lower_mark_eV": -3.4, "upper_mark_eV": -2.7}, "Al 3p": {"electrons_per_atom": 2.8, "centre_eV": -1.62, "lower_mark_eV": -4.0, "upper_mark_eV": -0.3}}, "states_at_the_fermi_level_per_eV_per_atom": 0.8, "mean_states_per_eV_per_atom_in_ranges_from_the_fermi_level": {"−1.5 to 0 eV": 0.56, "−0.3 to 0 eV": 0.68, "0 to 0.3 eV": 0.67, "0 to 1.5 eV": 0.52}, "shares_at_the_fermi_level_percent": {"Y 4d": 55, "Al 3p": 9, "Ir 5d": 4, "Cu 3d": 1, "the rest": 31}, "states_at_the_fermi_level_per_eV_per_atom_of_its_element": {"Y 4d": 1.33, "Ir 5d": 0.28, "Cu 3d": 0.082, "Al 3p": 0.66}}, "ground_state": {"method": "r²SCAN", "program": "our DFT code", "energy_above_hull_meV_per_atom": 15, "magnetic_order": "none"}, "notes_on_the_results": {"notes": ["Within 1.5 eV of the Fermi level the density of states, per eV and atom and averaged over about 0.1 eV, is highest (0.83) at −0.45 eV. It stays above half of that from −0.78 to +0.47 eV. Within 1.5 eV of the Fermi level it is lowest (0.33) at +0.75 eV."]}, "run_times": {"this_property": ["Our DFT code, r²SCAN single point with density of states (9 atoms, 324 k-points, 1,700-point k-mesh for the density of states): 24 s on 16 vCPUs (AMD EPYC)."]}}